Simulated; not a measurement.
{"formula": "Y3Se2", "space_group": "R-3m", "property": "optical response and colour of a metal", "method": {"name": "r²SCAN+rVV10", "program": "dft", "known_error": "In our tests on 21 metals, its reflectance near 633 nm missed the measured one by 4 percentage points in the median, but by 19 to 28 in copper, TiN and AuAl₂, and in an earlier test by 38 in VN."}, "notes": ["The spectrum is that of independent particles, without local fields or spin–orbit coupling. The free electrons' damping isn't calculated, but taken as 0.1 eV. The transitions between bands are smeared by 0.1 eV, and their lifetimes, which would smooth peaks and dips, are left out."], "caution": "Some of these results are doubtful; see the notes after them.", "values": {"unscreened_plasma_energy_of_free_electrons_eV": null, "reflectance_percent": null, "colour_CIELAB": null}, "structure": {"cell": {"a": 3.922, "c": 29.542}, "sites": [["Y", "3a", 0, 0, 0], ["Y", "6c", 0, 0, 0.214], ["Se", "6c", 0, 0, 0.3918]], "relaxed_in": "r²SCAN+rVV10", "starting_structure": "a calculated one from the Alexandria database"}, "ground_state": {"method": "r²SCAN+rVV10", "program": "dft", "energy_above_hull_meV_per_atom": 0, "magnetic_order": "ferromagnetic"}, "notes_on_the_results": {"notes": ["The DFT code's run for the spectrum lost most of the crystal's weak moments, so these figures aren't those of its magnetic state. They aren't given as values.", "The free electrons' plasma energy is 2.25 eV (2.0 across c and 2.7 along c). The plasmon is given for light polarised along c, where the crystal conducts best. That polarisation's ε₁ first rises through zero at 0.26 eV, but with an ε₂ of 92 that is too damped to count as a plasmon. The lowest zero that is sharp, or has little loss, is the plasmon at 13.49 eV.", "The transitions between bands give a mean ε₂ of 58 at 0.5 eV, 28 at 1 eV, 7.3 at 2 eV, 3.7 at 3 eV and 5.8 at 5 eV. Up to 8 eV, it has local peaks of 57 at 0.6 eV, 7.0 at 4.0 eV and 6.6 at 6.0 eV. For light polarised along c, their ε₂ is already over 1 at 0.3 eV, the lowest energy that is looked at, so no onset is given. A clear window, in which it stays under 1 just above the plasmon, is looked for only where the plasmon lies under 5 eV.", "At 633 nm (1.96 eV) the mean ε is −3.8 + 7.8i, so that −ε₁/ε₂ is 0.48, and a flat surface reflects 52%, as a mean over polarisations. By axis, ε is −3.0 + 8.8i across c and −5.2 + 5.7i along c. By axis it reflects 49% across c and 59% along c, a contrast of 10 points.", "It reflects 21% at 450 nm, 39% at 550 nm and 53% at 650 nm, with a dip to 18% at 429 nm. In daylight that is a lightness L* of 70, with a* = 5 (red is positive and green negative) and b* = 24 (yellow is positive and blue negative), for a chroma of 25.", "An opaque piece absorbs 49% of sunlight (AM1.5G), and a free film 10 nm thick, with its ε averaged over directions, would pass 56% of daylight.", "A sphere of it in water, far smaller than the wavelength, has a cross-section for absorption, in μm² for each μm³, of 32 from 400 to 700 nm and 8.1 from 700 to 1350 nm, as means over photon energy. Between 0.5 and 5 eV its most prominent peak is at 2.20 eV, where it is 42 and ε is −2.3 + 3.9i for the polarisation that absorbs most. The sphere's plasmon needs ε₁ near −3.5 and a small ε₂.", "From 800 to 2500 nm the transitions between bands give a mean ε₂ of 33. Within that range their ε₂ is 58 at 0.5 eV, 49 at 0.75 eV, 28 at 1 eV, 22 at 1.25 eV and 15 at 1.5 eV.", "From 0.49 eV to 0.79 eV, ε₁ is negative for one polarisation and positive for another, and that is the widest of several such stretches. But to count as hyperbolic it has to be larger in size than ε₂ in both, and no such range is 0.05 eV wide. Within that stretch it comes nearest at 0.66 eV, where ε is 13 + 50i across c and −18 + 69i along c.", "The remaining notes are on the crystal's structure and ground state.", "DFT often gives a metal weak moments that the real one lacks, so this one's may not be real."]}, "run_times": {"this_property": ["r²SCAN+rVV10 single point with independent-particle optics (5 atoms, 784 k-points, 52 empty bands, spin-polarised): 94 s on 16 vCPUs (AMD EPYC)."]}}